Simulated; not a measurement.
{"formula": "Li2IrF6", "space_group": "P4_2/mnm", "property": "orbital make-up of the electronic states", "method": {"name": "r²SCAN, with Löwdin's projections of the states", "program": "our DFT code", "known_error": "In our tests on 61 crystals, our DFT code and VASP agreed within 0.05 eV on a centre and 1 point on a share nine times in ten, but another choice of orbitals often changes a share by 10 to 60% of itself, and typically moves a centre by 0.1 eV, or by 0.3 for an early metal's d and 0.7 for a metal's p."}, "notes": ["Our DFT code projects the states on free atoms' orbitals, made orthogonal by Löwdin's method, and our own script averages over energy, so counts and shares are approximate.", "A shell's centre is the mean energy of the middle 80% of its filled states, over all its element's atoms, and its marks are the means around their 10% and 90% points. Its count includes its share of the bonds, so a formally empty shell has one too.", "What a shell has below the lowest energy that is counted, as in the 2s bands of N, O and F, is left out, so its count can be short.", "Energies are from the valence-band top, and states are counted down to −12 eV. A shell may have gaps between its marks, so its centre is a mean and needn't be a level. Weight in a distant band can pull a mark far out, and the centre too.", "The shares of the highest filled and the lowest empty state are means over any states that are degenerate with them. Those within 0.3 eV can differ, since a flatter band nearby can outweigh that state.", "The rest of the states lies in shells that aren't named, such as most elements' outer s, or in no orbital, as between the atoms. Most metals' empty p shells aren't projected on, so their neighbours' counts and shares take in part of that weight.", "These states are calculated without spin–orbit coupling, which would split Ir 5d.", "The remaining notes are on the crystal's structure and ground state.", "The magnetic orders were compared without spin–orbit coupling, which is strong on Ir, and can change which is lowest.", "r²SCAN can choose the wrong magnetic order, or give one to a crystal that really has none."], "caution": "The crystal's structure or ground state is in some doubt; see the notes after the results.", "structure": {"cell": {"a": 4.616, "c": 9.155}, "sites": [["Li", "4e", 0, 0, 0.3335], ["Ir", "2a", 0, 0, 0], ["F", "4f", 0.2951, 0.2951, 0], ["F", "8j", 0.3044, 0.3044, 0.338]], "relaxed_in": "r²SCAN", "starting_structure": "a calculated one from the Alexandria database"}, "values": {"filled_shells": {"Ir 5d": {"electrons_per_atom": 6.4, "centre_eV": -3.38, "lower_mark_eV": -7.2, "upper_mark_eV": -0.3}, "F 2p": {"electrons_per_atom": 5.6, "centre_eV": -4.71, "lower_mark_eV": -6.8, "upper_mark_eV": -3.0}}, "shares_within_0.3_eV_of_the_valence_band_top_percent": {"Ir 5d": 67, "F 2p": 32, "the rest": 1}, "shares_within_0.3_eV_of_the_conduction_band_bottom_percent": {"Ir 5d": 72, "F 2p": 27, "the rest": 1}, "shares_of_the_highest_filled_state_percent": {"Ir 5d": 64, "F 2p": 35, "the rest": 1}, "shares_of_the_lowest_empty_state_percent": {"Ir 5d": 74, "F 2p": 25, "the rest": 1}, "other_spins_edge_below_the_valence_band_top_eV": 0.3, "other_spins_edge_above_the_conduction_band_bottom_eV": 2.67, "top_and_bottom_have_opposite_spins": false}, "ground_state": {"method": "r²SCAN", "program": "our DFT code", "energy_above_hull_meV_per_atom": 0, "magnetic_order": "ferromagnetic", "kind_of_order_is_decided_in_this_method": false}, "notes_on_the_results": {"notes": ["The remaining notes are on the crystal's structure and ground state.", "The magnetic order is undecided, since the lowest states are too close to rank with confidence.", "Without a U, the gap in r²SCAN of a compound with moments on an open d shell can be several times too narrow."]}, "run_times": {"this_property": ["Our DFT code, r²SCAN single point with density of states (18 atoms, 196 k-points, 864-point k-mesh for the density of states, spin-polarised): 45 s on 16 vCPUs (Intel Xeon)."]}}